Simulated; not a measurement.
{"material": "amorphous SiO₂/largely crystalline HfO₂ with an oxide layer of 50% Ga and 50% Yb", "family": "dipole layers between amorphous silica and largely crystalline hafnia", "design": {"dopant": "Ga", "codopant": "Yb", "share": 50}, "added_cations_1e14_per_cm2": {"Ga": 3.63, "Yb": 3.63}, "method": "Learned potentials made this structure. NEP89 quenched the two films, and PET-MAD relaxed them, and then, with every mass set to 25 u, melted the middle of the stack at 5000 K, held it at 3200 K for 4.5 ps, cooled it to 1400 K in 9 ps and then to 100 K, and relaxed it. r²SCAN in VASP at 420 eV (PAW, Γ point, dipole correction) then relaxed it for up to 12 steps, towards 0.12 eV/Å. Atoms tagged 0 stayed where the potentials put them, and those tagged 2 moved as one body. A threshold shift is the vacuum step of a blank, which is the same stack with a layer of HfO₂, less this stack's. The learned potential is poor for open 4f shells, so it melted Lu in place of Yb, and only the DFT relaxation tells the two apart. There Yb is trivalent, with its 4f electrons held in the core, so their levels are left out of the gap. Our DFT code has no PAW file of Eu, Gd or Yb with 4f in the core, so VASP calculated these cells. The undoped ones are our DFT code's.", "check_against_measurements": "This method missed its check: for six elements, differences between mean shifts were 0.32 V off, where 0.25 was allowed and predicting no change gives 0.44. That supports a large change's direction, and not its size. The other quantities are unchecked. No measured shift was compared for Ga. No measured shift was compared for Yb.", "limits": "There is no silicon channel, gate metal or fixed charge, and the layer was put at the interface by hand. The potentials have no explicit long-range electrostatics. PET-MAD's energies favour large dipoles more than r²SCAN's do, so it probably exaggerates differences between layers. The slab's free faces can set its gap. The melt's height is fixed by an assumed volume for each oxide, which the added thickness mostly repeats.", "note": "This is one small glass. Its step scatters from glass to glass by 0.6 to 1.2 V, depending on the layer, so only the mean of many is a prediction. A state's shares are of its weight inside VASP's PAW spheres, and another division would give other shares.", "zero_of_the_shifts": "The blank only adds HfO₂ to HfO₂, which should shift nothing, yet its vacuum step lies 0.26 ± 0.05 V from that of the stack with no layer, for an unknown cause. So the zero of these shifts is unsure by about that much, and those from the blank were mostly more negative than the measured ones.", "threshold_shift_of_all_cells_V": {"mean": 0.029, "standard_error": 0.077, "cells": 128, "mean_from_the_stack_with_no_layer": 0.294}, "r2SCAN": {"vacuum_step_hafnia_less_silica_eV": -1.307, "slab_gap_eV": 3.597, "highest_filled_state_shares": {"Si": 0.0, "O": 0.92, "Hf": 0.08, "Ga": 0.0, "Yb": 0.0}, "lowest_empty_state_shares": {"Si": 0.0, "O": 0.17, "Hf": 0.81, "Ga": 0.01, "Yb": 0.01}, "threshold_shift_V": 0.146, "largest_force_left_eV_per_angstrom": 1.399, "dopants": {"Ga": {"effective_coordination_number": 4.52, "oxygen_bond_angstrom": 1.924, "share_of_its_oxygens_on_Si": 0.27, "share_of_its_oxygens_on_Hf": 0.6}, "Yb": {"effective_coordination_number": 5.43, "oxygen_bond_angstrom": 2.214, "share_of_its_oxygens_on_Si": 0.59, "share_of_its_oxygens_on_Hf": 0.5}}, "Si_O_Si_bridges": 39, "oxygens_on_one_Si": 18, "O_O_bonds": 0}, "structure_from_the_learned_potentials": {"cell_angstrom": [10.5, 10.5, 29.0], "elements": "Si Si O O Si O Si O Si Si O O O O O O Si O O Si O O Si O O O O O Si O O O O Si O O Si Si O O Si O Si Si O O Si Si O O O O O O Si O O O O O O O Si O O Si O Si Si O O Si O O O O O O Hf O Hf O O O Hf O O O O O O O Hf O O Hf O O O Hf O Hf Hf Hf Hf O Hf O Hf Hf O Hf O O O O O Hf O O Hf Hf O O Hf Hf O O O O O O O O O Hf Hf O O O Hf O Hf Hf O Ga Yb O Yb O O Ga O Ga O O O Yb Yb O O O O Ga", "tags": "01010000111000011101111001001111111001100001110001010110001110011110111022211112211121111122122211112122122121122121211221212111121112221121111211111111111111111111", "positions_angstrom": [[4.026, 0.804, 6.084], [8.579, 4.451, 10.313], [7.85, 9.579, 5.238], [7.16, 5.03, 9.765], [6.425, 9.243, 5.996], [7.815, 1.216, 8.452], [9.622, 6.257, 5.914], [5.628, 2.714, 8.732], [5.755, 7.862, 11.294], [2.612, 3.867, 11.763], [1.523, 1.016, 16.973], [0.784, 2.546, 5.393], [5.471, 4.987, 5.445], [0.204, 5.222, 5.213], [9.85, 6.064, 7.532], [8.343, 7.133, 9.251], [6.935, 2.057, 9.589], [2.087, 2.261, 11.909], [6.724, 6.075, 7.506], [6.918, 6.432, 9.038], [10.053, 4.6, 9.568], [3.48, 3.994, 10.307], [1.803, 2.008, 15.647], [9.876, 7.841, 5.566], [8.093, 5.905, 5.404], [4.481, 8.847, 11.417], [2.8, 4.302, 5.333], [1.184, 4.244, 7.406], [3.022, 6.192, 17.27], [3.59, 4.196, 12.974], [1.301, 4.895, 11.942], [2.702, 2.117, 8.921], [8.162, 0.927, 13.222], [3.982, 3.281, 8.9], [5.819, 7.389, 9.726], [3.598, 0.368, 7.618], [8.024, 10.09, 8.362], [1.549, 8.098, 9.508], [5.628, 6.529, 12.215], [4.524, 2.376, 5.928], [1.084, 0.961, 5.697], [5.212, 10.276, 5.612], [9.383, 9.387, 5.808], [9.247, 8.174, 10.004], [8.817, 5.15, 11.741], [1.497, 1.182, 14.205], [1.238, 4.073, 5.794], [2.177, 0.593, 8.406], [4.113, 4.438, 7.585], [2.017, 7.957, 11.042], [6.049, 7.687, 5.597], [2.15, 9.649, 9.19], [2.629, 0.649, 5.216], [8.39, 9.587, 9.888], [6.75, 1.532, 12.589], [6.734, 9.429, 7.598], [9.28, 9.691, 7.413], [1.032, 0.646, 7.284], [8.185, 2.904, 10.207], [3.369, 2.259, 15.576], [1.547, 6.489, 8.936], [10.432, 10.447, 5.115], [4.257, 4.004, 6.028], [5.676, 0.732, 13.508], [3.738, 5.785, 15.95], [1.42, 0.901, 12.544], [0.046, 8.457, 9.154], [0.467, 5.274, 8.426], [3.04, 8.606, 12.136], [0.119, 0.29, 11.935], [2.628, 10.207, 12.535], [6.55, 6.152, 5.911], [5.447, 9.81, 23.073], [7.913, 8.391, 21.73], [2.897, 9.934, 23.186], [3.727, 9.913, 15.754], [8.736, 8.463, 17.543], [0.198, 1.221, 21.172], [10.323, 6.004, 12.696], [10.42, 9.961, 23.229], [9.749, 1.387, 22.876], [0.731, 8.621, 17.099], [0.12, 8.34, 21.159], [9.63, 4.066, 17.674], [9.516, 4.724, 22.743], [9.884, 9.946, 14.672], [8.951, 6.282, 16.301], [6.936, 4.647, 17.78], [5.426, 4.8, 21.111], [0.173, 4.869, 21.108], [3.008, 6.591, 23.114], [7.937, 4.539, 21.559], [5.331, 1.155, 18.968], [0.512, 3.05, 23.023], [8.382, 6.416, 23.204], [6.668, 9.995, 21.503], [4.039, 9.946, 18.755], [1.511, 5.501, 17.339], [6.474, 6.589, 19.573], [10.472, 4.988, 15.796], [5.476, 1.335, 21.267], [4.842, 8.035, 18.988], [4.152, 8.273, 22.624], [1.842, 3.046, 21.497], [5.694, 9.319, 15.842], [2.664, 8.3, 21.21], [1.553, 9.997, 21.58], [6.656, 5.479, 14.438], [4.204, 1.087, 22.877], [0.333, 4.972, 19.037], [9.505, 4.642, 14.068], [9.574, 8.066, 22.781], [0.322, 6.476, 23.085], [6.094, 8.025, 17.413], [2.742, 4.838, 21.27], [1.187, 3.147, 19.484], [5.729, 1.777, 23.885], [5.406, 4.583, 19.112], [4.017, 5.912, 18.635], [8.599, 2.996, 23.585], [6.878, 6.365, 21.687], [10.356, 8.382, 18.982], [7.987, 0.906, 22.155], [6.572, 9.947, 19.5], [4.271, 4.974, 22.778], [7.734, 6.595, 17.85], [8.787, 7.592, 13.84], [1.405, 9.943, 19.317], [1.261, 6.748, 19.519], [3.428, 3.051, 22.948], [9.342, 10.146, 19.3], [5.263, 8.32, 20.963], [9.181, 1.246, 17.124], [5.5, 6.803, 23.061], [2.682, 1.182, 21.356], [1.635, 6.501, 21.516], [7.871, 10.391, 17.875], [5.914, 0.492, 17.196], [5.96, 4.33, 23.565], [7.249, 2.02, 18.76], [2.455, 9.726, 17.417], [5.773, 7.978, 14.511], [9.78, 8.142, 15.56], [6.789, 2.844, 22.645], [7.111, 8.489, 11.967], [7.018, 7.058, 13.488], [0.224, 1.285, 18.8], [3.077, 7.608, 13.361], [4.329, 5.928, 13.908], [9.777, 7.741, 11.478], [7.959, 2.726, 15.488], [8.643, 0.916, 15.098], [0.535, 6.668, 14.739], [8.044, 3.037, 17.358], [0.823, 3.237, 15.672], [9.263, 6.495, 19.144], [3.186, 7.814, 17.622], [3.784, 0.852, 14.142], [9.018, 9.546, 12.622], [7.619, 9.943, 15.77], [4.459, 2.914, 18.904], [6.799, 3.115, 12.81], [6.476, 1.247, 10.965], [7.68, 4.03, 14.087]]}, "structure_after_r2SCAN": {"cell_angstrom": [10.5, 10.5, 29.0], "elements": "Si Si O O Si O Si O Si Si O O O O O O Si O O Si O O Si O O O O O Si O O O O Si O O Si Si O O Si O Si Si O O Si Si O O O O O O Si O O O O O O O Si O O Si O Si Si O O Si O O O O O O Hf O Hf O O O Hf O O O O O O O Hf O O Hf O O O Hf O Hf Hf Hf Hf O Hf O Hf Hf O Hf O O O O O Hf O O Hf Hf O O Hf Hf O O O O O O O O O Hf Hf O O O Hf O Hf Hf O Ga Yb O Yb O O Ga O Ga O O O Yb Yb O O O O Ga", "tags": "01010000111000011101111001001111111001100001110001010110001110011110111022211112211121111122122211112122122121122121211221212111121112221121111211111111111111111111", "positions_angstrom": [[4.026, 0.804, 6.084], [8.548, 4.417, 10.267], [7.85, 9.579, 5.238], [7.13, 4.984, 9.694], [6.425, 9.243, 5.996], [7.815, 1.216, 8.452], [9.622, 6.257, 5.914], [5.628, 2.714, 8.732], [5.769, 7.937, 11.224], [2.618, 3.906, 11.654], [1.434, 1.033, 16.82], [0.784, 2.546, 5.393], [5.471, 4.987, 5.445], [0.204, 5.222, 5.213], [9.85, 6.064, 7.532], [8.358, 7.086, 9.268], [6.889, 2.01, 9.593], [2.254, 2.256, 11.856], [6.724, 6.075, 7.506], [6.92, 6.422, 9.025], [10.017, 4.529, 9.515], [3.519, 4.046, 10.262], [1.724, 2.037, 15.557], [9.876, 7.841, 5.566], [8.093, 5.905, 5.404], [4.486, 8.897, 11.311], [2.8, 4.302, 5.333], [1.184, 4.244, 7.406], [2.973, 6.24, 17.076], [3.623, 4.051, 12.942], [1.331, 4.892, 11.865], [2.716, 2.125, 8.922], [8.122, 0.972, 13.08], [3.995, 3.282, 8.867], [5.856, 7.439, 9.67], [3.598, 0.368, 7.618], [8.024, 10.09, 8.362], [1.571, 8.083, 9.479], [5.639, 6.583, 12.112], [4.524, 2.376, 5.928], [1.084, 0.961, 5.697], [5.212, 10.276, 5.612], [9.383, 9.387, 5.808], [9.283, 8.157, 9.936], [8.75, 5.168, 11.664], [1.652, 1.292, 14.06], [1.238, 4.073, 5.794], [2.177, 0.593, 8.406], [4.113, 4.438, 7.585], [2.04, 7.948, 11.009], [6.049, 7.687, 5.597], [2.145, 9.649, 9.179], [2.629, 0.649, 5.216], [8.432, 9.573, 9.871], [6.641, 1.433, 12.574], [6.734, 9.429, 7.598], [9.28, 9.691, 7.413], [1.032, 0.646, 7.284], [8.086, 2.872, 10.3], [3.225, 2.584, 15.545], [1.565, 6.459, 8.937], [10.432, 10.447, 5.115], [4.257, 4.004, 6.028], [5.586, 0.614, 13.602], [3.71, 5.772, 15.785], [1.485, 0.874, 12.461], [0.072, 8.412, 9.068], [0.467, 5.274, 8.426], [3.066, 8.681, 12.067], [0.126, 0.411, 11.83], [2.655, 10.244, 12.383], [6.55, 6.152, 5.911], [5.316, 9.872, 22.765], [7.782, 8.453, 21.422], [2.766, 9.996, 22.878], [3.577, 10.179, 15.52], [8.76, 8.499, 17.157], [0.052, 1.272, 20.874], [10.291, 6.019, 12.599], [10.289, 10.023, 22.921], [9.618, 1.449, 22.568], [0.753, 8.619, 16.841], [-0.001, 8.359, 20.869], [9.531, 4.091, 17.451], [9.385, 4.786, 22.436], [9.908, 9.973, 14.512], [8.967, 6.299, 16.076], [6.853, 4.76, 17.465], [5.303, 4.894, 20.81], [0.04, 4.95, 20.815], [2.877, 6.653, 22.806], [7.806, 4.601, 21.252], [5.225, 1.272, 18.658], [0.381, 3.112, 22.715], [8.251, 6.479, 22.896], [6.537, 10.057, 21.195], [3.928, 10.072, 18.473], [1.456, 5.522, 17.08], [6.418, 6.665, 19.258], [10.411, 4.946, 15.616], [5.346, 1.397, 20.96], [4.874, 8.221, 18.642], [4.021, 8.335, 22.317], [1.711, 3.108, 21.189], [5.53, 9.813, 15.167], [2.534, 8.362, 20.902], [1.422, 10.059, 21.272], [6.598, 5.516, 14.29], [4.073, 1.149, 22.569], [0.22, 5.023, 18.773], [9.43, 4.626, 13.896], [9.443, 8.128, 22.473], [0.191, 6.538, 22.777], [6.196, 8.317, 17.165], [2.611, 4.9, 20.962], [1.026, 3.188, 19.222], [5.598, 1.839, 23.577], [5.343, 4.655, 18.814], [3.949, 5.976, 18.413], [8.468, 3.058, 23.277], [6.747, 6.427, 21.379], [10.303, 8.432, 18.701], [7.856, 0.969, 21.847], [6.39, 10.011, 19.201], [4.14, 5.036, 22.471], [7.648, 6.7, 17.535], [8.796, 7.622, 13.69], [1.237, 9.982, 19.094], [1.165, 6.793, 19.216], [3.297, 3.113, 22.64], [9.137, 10.098, 19.011], [5.154, 8.374, 20.665], [9.015, 1.211, 16.938], [5.369, 6.865, 22.753], [2.551, 1.244, 21.048], [1.504, 6.563, 21.208], [7.679, 10.248, 17.545], [5.827, 0.599, 16.881], [5.829, 4.392, 23.257], [7.067, 2.171, 18.551], [2.463, 9.783, 17.08], [5.67, 7.988, 14.458], [9.847, 8.143, 15.38], [6.658, 2.906, 22.338], [7.08, 8.606, 11.949], [7.002, 7.157, 13.441], [0.054, 1.282, 18.571], [3.11, 7.677, 13.294], [4.35, 6.056, 13.832], [9.822, 7.758, 11.409], [7.888, 2.769, 15.294], [8.701, 0.985, 14.992], [0.538, 6.586, 14.495], [7.919, 3.096, 17.152], [0.574, 3.115, 15.483], [9.168, 6.576, 18.837], [3.204, 7.871, 17.323], [3.828, 2.074, 13.694], [9.057, 9.603, 12.501], [7.536, 10.049, 15.425], [4.338, 3.022, 18.64], [6.398, 2.993, 12.916], [6.359, 1.184, 10.955], [7.587, 4.049, 13.916]]}, "run_times": ["melt and quench of 2 cells with the learned potential PET-MAD, 64 runs (164 atoms): 2,583 to 5,877 s each on 4 vCPUs (AMD EPYC, Intel Xeon).", "r²SCAN relaxation in VASP, 128 runs (164 atoms): 961 to 6,635 s each on 16 vCPUs (AMD EPYC, Intel Xeon).", "HSE06 single point in VASP, 4 runs (164 atoms): 1,147 to 1,885 s each on 16 vCPUs (AMD EPYC, Intel Xeon)."]}